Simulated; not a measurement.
{"formula": "La3HfAs4", "space_group": "Cmmm", "property": "plasma frequency and Fermi velocity", "method": {"name": "r²SCAN+rVV10", "program": "The DFT code and BoltzTraP2 26.3.1", "known_error": "In our tests on 28 metals, its plasma frequencies missed the measured ones by 13% in the median and were mostly too high, most of all in the magnets Fe and FeSn, at 1.7 and 2.6 times the measured."}, "notes": ["BoltzTraP2 interpolated the bands from 432 irreducible k-points. The sums over the Fermi surface are at 300 K, without spin–orbit coupling. The plasma frequency is Drude's, unscreened. All electrons are taken to have one mean free path λ, which isn't calculated. Correlations that make electrons heavier are left out."], "structure": {"cell": {"a": 8.465, "b": 11.891, "c": 4.196}, "sites": [["La", "2a", 0, 0, 0], ["La", "4f", 0.25, 0.25, 0.5], ["Hf", "2b", 0.5, 0, 0], ["As", "4h", 0.2747, 0, 0.5], ["As", "4i", 0, 0.2642, 0]], "relaxed_in": "r²SCAN+rVV10", "starting_structure": "a calculated one from the Alexandria database"}, "values": {"plasma_frequency_eV": 3.52, "rms_fermi_velocity_1e5_m_per_s": 7.04, "resistivity_times_mean_free_path_1e-16_ohm_m2": 28.1, "lowest_plasma_frequency_eV": 3.48, "highest_plasma_frequency_eV": 3.59, "resistivity_times_mean_free_path_along_best_axis_1e-16_ohm_m2": 27.3, "resistivity_times_mean_free_path_along_worst_axis_1e-16_ohm_m2": 28.5}, "ground_state": {"method": "r²SCAN+rVV10", "program": "dft", "energy_above_hull_meV_per_atom": 55, "magnetic_order": "none"}, "notes_on_the_results": {"notes": ["The plasma frequency is 3.59 eV along c, 3.50 along b and 3.48 along a, with a root mean square of 3.52. On their own k-mesh, these sums have 0.25 states per eV and atom at the Fermi level.", "The resistivity times λ is 27.3 × 10⁻¹⁶ Ω m² along c, 28.4 along a and 28.5 along b, with a harmonic mean of 28.1."]}, "run_times": {"this_property": ["r²SCAN+rVV10 single point with band energies, 5 runs (8 atoms, 240 k-points): from 9 s (bands at 72 k-points) to 26 s (bands at 320 k-points) on 16 vCPUs (AMD EPYC), summing to 96 s.", "BoltzTraP2, band interpolation and Boltzmann transport, 3 runs (8 atoms, 2 bands): from 3 s (72 irreducible k-points) to 4 s (432 irreducible k-points) on 4 vCPUs (AMD EPYC), summing to 11 s.", "Together these used 26 vCPU-minutes."]}}